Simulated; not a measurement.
{"formula": "SrAgGe2O6", "space_group": "C2/c", "property": "Bader charges", "method": {"name": "r²SCAN, with Bader's analysis of the density", "program": "our DFT code", "known_error": "In our tests on over 100 crystals, our DFT code's and VASP's mean charges of an element differed by 0.01 e in the median, and by about 0.3 e at most, in perchlorates, where our DFT code's match a calculation with all the electrons."}, "notes": ["Sites are numbered by element in the order of the structure's list, and are given only where an element's atoms differ by 0.05 e or more.", "A Bader charge is not an oxidation state: in a salt it's usually smaller, and in an alloy it also counts how the atoms share the space.", "Our own script averages the atoms' charges, and gives any maximum of the density on a bond between two like atoms of a non-metal or metalloid to those atoms.", "The remaining notes are on the crystal's structure and ground state.", "r²SCAN can choose the wrong magnetic order, or give one to a crystal that really has none."], "caution": "The crystal's structure or ground state is in some doubt; see the notes after the results.", "values": {"mean_charges_e": {"Ag": 1.01, "Sr": 1.65, "Ge": 2.47, "O": -1.27}, "charges_of_unlike_sites_e": {"O1": -1.21, "O2": -1.3, "O3": -1.29}, "mean_basin_volumes_Å3": {"Ag": 18.2, "Sr": 16.7, "Ge": 8.4, "O": 16.8}}, "structure": {"cell": {"a": 11.08, "b": 10.183, "c": 5.785, "beta": 110.58}, "sites": [["Ag", "4e", 0, 0.2261, 0.25], ["Sr", "4e", 0, 0.6108, 0.25], ["Ge", "8f", 0.2085, 0.0815, 0.6715], ["O", "8f", 0.1245, 0.2293, 0.6195], ["O", "8f", 0.1256, 0.4113, 0.1928], ["O", "8f", 0.1499, 0.0164, 0.3655]], "relaxed_in": "r²SCAN", "starting_structure": "a calculated one from the Alexandria database"}, "ground_state": {"method": "r²SCAN", "program": "our DFT code", "energy_above_hull_meV_per_atom": 94, "magnetic_order": "antiferromagnetic"}, "notes_on_the_results": {"notes": ["The remaining notes are on the crystal's structure and ground state.", "Without a U, the gap in r²SCAN of a compound with moments on an open d shell can be several times too narrow."]}, "run_times": {"this_property": ["Our DFT code, r²SCAN single point with Bader charges (40 atoms, 72 k-points, spin-polarised): 1.9 min on 16 vCPUs (AMD EPYC)."]}}